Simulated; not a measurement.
{"material": "amorphous B₀.₉Ca₀.₁O₁.₄₅ on GaSb", "family": "amorphous insulators on silicon, germanium and other cubic channels", "design": {"channel": "GaSb", "host": "B", "guest": "Ca", "share": 0.1, "nitrogen": 0}, "what": "one periodic stack of amorphous B₀.₉Ca₀.₁O₁.₄₅ and GaSb(001), with two interfaces", "formula": "Ca8Ga48B72O128Sb40", "method": "A stack is periodic, with two abrupt interfaces on GaSb(001), and has no native oxide, interlayer, hydrogen or fixed charge. Both of the channel's faces end in Ga. The insulator has just enough extra anions to take the electrons of the faces' cut bonds. The insulator was melted and quenched between the faces by the learned potential PET-MAD, with every mass set to 25 u, under restraints that keep the channel whole, its back bonds free of anions, the anions apart and the film unpolarised. Then r²SCAN relaxed it for up to about eight steps at one k-point, with the channel's inner planes held, and lined up the two sides by the potentials at their atoms. The insulator's edges are medians over 6 cells of the glass alone, which PET-MAD quenched and r²SCAN relaxed. They are from PBE0 with 1/ε∞ of exact exchange, in one snapshot of PET-MAD's zero-point and 300 K vibrations. The channel's edges are HSE06's at r²SCAN's lattice, with the valence edge raised as spin–orbit coupling raises r²SCAN's. The code is our DFT code, but for the channel's lattice and spin–orbit shift and the glass's ε∞, which are VASP's.", "check_against_measurements": {"summary": "This method failed its check, against internal photoemission from one group on 12 channels and photoemission from seven groups on silicon. Between channels, a change in the insulator's conduction edge over the channel's valence edge was 0.68 eV off (root mean square), where 0.5 was allowed and predicting no change gives 0.70. A change of insulator was 0.69 eV off for electrons, against 0.64, and 0.87 for holes, against 0.92. Without silica, both were about twice as far off as predicting no change. Against internal photoemission, the conduction edges of insulators other than silica lay 0.5 eV too low on silicon, on average, and 0.5 eV too high on germanium. Barriers for holes were 0.7 eV too high on average, and Al₂O₃'s and HfO₂'s on silicon 0.9 to 2.3 eV too high. Nine of the alloy channels weren't compared, SiGe among them. The channel's gap, which the barrier for electrons subtracts, is unchecked, as are the density, the permittivity and the bonds.", "properties": {}}, "caveats": ["The potential feels no long-range field, and it sets where the ions near the interface end up, and so the interface's dipole. Melting eight pairs again in r²SCAN moved their mean barriers by up to 0.7 eV, and the standard errors leave that out.", "A stack has a gap if r²SCAN gives it over 0.3 eV at its one k-point. The others are averaged in, and the mean is unsound if they are the majority.", "By our own rule, a cell is partly crystallised if its cations' strongest Bragg peak is over half a perfect crystal's. Glassy ones have 0.15 to 0.4 of it, and some lie between.", "The hybrid's gaps of these glasses can miss those of real films by about 2 eV either way. Silica's is 9.9 eV against a measured 8.9 (Afanas'ev and Stesmans, 2000)."], "this_stack": {"electron_barrier_ev": 4.499, "hole_barrier_ev": 4.457, "r2scan_gap_at_one_k_point_ev": 0.166}, "mean_of_all_stacks": {"electron_barrier_ev": 3.424, "hole_barrier_ev": 5.532, "percent_with_a_gap": 90.0}, "partly_crystallised": false, "strongest_bragg_peak_of_the_cations": 0.094, "mean_atom_of_the_channel_faces": {"bonds_to_insulator_anions": 1.875, "bonds_to_insulator_cations": 0.062, "bonds_along_the_face": 0.125, "share_with_under_four_bonds": 0.0}, "largest_force_left_ev_angstrom": 1.134, "quench_ps": 14.4, "structure_from_learned_potential": {"lattice_angstrom": [[12.272, 0.0, 0.0], [0.0, 12.272, 0.0], [0.0, 0.0, 35.852]], "sites_fractional": [["Ga", 0.0369, 0.0329, 0.4349], ["Ga", 0.2293, 0.2298, 0.4147], ["Ga", 0.9414, 0.4493, 0.4276], ["Ga", 0.2275, 0.7289, 0.4307], ["Ga", 0.5262, 0.9808, 0.4376], ["Ga", 0.8014, 0.2968, 0.4243], ["Ga", 0.4922, 0.4858, 0.4192], ["Ga", 0.769, 0.7586, 0.4283], ["Sb", 0.1128, 0.3799, 0.3827], ["Sb", 0.3869, 0.1064, 0.3881], ["Sb", 0.1227, 0.8767, 0.3886], ["Sb", 0.3662, 0.6251, 0.3837], ["Sb", 0.6292, 0.3638, 0.382], ["Sb", 0.888, 0.1271, 0.3871], ["Sb", 0.628, 0.8684, 0.3848], ["Sb", 0.8735, 0.6177, 0.3851], ["Ga", 0.999, 0.2474, 0.3409], ["Ga", 0.2501, 0.9945, 0.3443], ["Ga", 0.9989, 0.7503, 0.3448], ["Ga", 0.2477, 0.4993, 0.3419], ["Ga", 0.497, 0.2418, 0.343], ["Ga", 0.7534, 0.002, 0.3449], ["Ga", 0.4968, 0.7484, 0.3431], ["Ga", 0.7458, 0.5001, 0.3422], ["Sb", 0.125, 0.125, 0.2995], ["Sb", 0.375, 0.375, 0.2995], ["Sb", 0.125, 0.625, 0.2995], ["Sb", 0.375, 0.875, 0.2995], ["Sb", 0.625, 0.125, 0.2995], ["Sb", 0.875, 0.375, 0.2995], ["Sb", 0.625, 0.625, 0.2995], ["Sb", 0.875, 0.875, 0.2995], ["Ga", 0.0, 0.0, 0.2567], ["Ga", 0.25, 0.25, 0.2567], ["Ga", 0.0, 0.5, 0.2567], ["Ga", 0.25, 0.75, 0.2567], ["Ga", 0.5, 0.0, 0.2567], ["Ga", 0.75, 0.25, 0.2567], ["Ga", 0.5, 0.5, 0.2567], ["Ga", 0.75, 0.75, 0.2567], ["Sb", 0.125, 0.375, 0.2139], ["Sb", 0.375, 0.125, 0.2139], ["Sb", 0.125, 0.875, 0.2139], ["Sb", 0.375, 0.625, 0.2139], ["Sb", 0.625, 0.375, 0.2139], ["Sb", 0.875, 0.125, 0.2139], ["Sb", 0.625, 0.875, 0.2139], ["Sb", 0.875, 0.625, 0.2139], ["Ga", 0.0, 0.25, 0.1711], ["Ga", 0.25, 0.0, 0.1711], ["Ga", 0.0, 0.75, 0.1711], ["Ga", 0.25, 0.5, 0.1711], ["Ga", 0.5, 0.25, 0.1711], ["Ga", 0.75, 0.0, 0.1711], ["Ga", 0.5, 0.75, 0.1711], ["Ga", 0.75, 0.5, 0.1711], ["Sb", 0.125, 0.125, 0.1284], ["Sb", 0.375, 0.375, 0.1284], ["Sb", 0.125, 0.625, 0.1284], ["Sb", 0.375, 0.875, 0.1284], ["Sb", 0.625, 0.125, 0.1284], ["Sb", 0.875, 0.375, 0.1284], ["Sb", 0.625, 0.625, 0.1284], ["Sb", 0.875, 0.875, 0.1284], ["Ga", 0.0003, 0.0007, 0.0858], ["Ga", 0.2602, 0.2439, 0.0849], ["Ga", 0.0021, 0.4985, 0.0847], ["Ga", 0.2488, 0.7503, 0.0863], ["Ga", 0.4984, 0.0043, 0.0848], ["Ga", 0.7561, 0.2427, 0.0857], ["Ga", 0.5047, 0.4958, 0.0855], ["Ga", 0.7563, 0.7406, 0.088], ["Sb", 0.1311, 0.3669, 0.0438], ["Sb", 0.3915, 0.1369, 0.0372], ["Sb", 0.132, 0.8842, 0.0436], ["Sb", 0.3743, 0.624, 0.046], ["Sb", 0.6388, 0.3721, 0.0444], ["Sb", 0.8751, 0.1162, 0.0407], ["Sb", 0.6289, 0.867, 0.05], ["Sb", 0.8751, 0.6219, 0.0425], ["Ga", 0.016, 0.2336, 0.0016], ["Ga", 0.2443, 0.0209, 0.9998], ["Ga", 0.9847, 0.773, 0.0074], ["Ga", 0.2735, 0.4777, 0.0051], ["Ga", 0.5278, 0.2728, 0.9921], ["Ga", 0.7627, 0.9625, 0.0041], ["Ga", 0.4789, 0.7743, 0.0094], ["Ga", 0.7413, 0.5077, 0.9989], ["O", 0.8091, 0.7689, 0.9411], ["Ca", 0.1011, 0.3963, 0.7093], ["O", 0.6625, 0.6515, 0.9303], ["B", 0.1575, 0.6065, 0.5391], ["O", 0.268, 0.5167, 0.6945], ["O", 0.6372, 0.0557, 0.4606], ["O", 0.9322, 0.3336, 0.9768], ["B", 0.1847, 0.2694, 0.7791], ["O", 0.3338, 0.7418, 0.6219], ["B", 0.6714, 0.8354, 0.7599], ["B", 0.5206, 0.9424, 0.8502], ["B", 0.8632, 0.8606, 0.9476], ["B", 0.3307, 0.8709, 0.8658], ["B", 0.111, 0.7207, 0.8779], ["B", 0.6124, 0.916, 0.9384], ["B", 0.0569, 0.4898, 0.9018], ["O", 0.3313, 0.9919, 0.6764], ["O", 0.4179, 0.3734, 0.9814], ["B", 0.7367, 0.3472, 0.5838], ["O", 0.2549, 0.2045, 0.8013], ["O", 0.5951, 0.9958, 0.6819], ["O", 0.4449, 0.1612, 0.7889], ["B", 0.8487, 0.8319, 0.7936], ["B", 0.3428, 0.3284, 0.8646], ["O", 0.1758, 0.7362, 0.7908], ["O", 0.3125, 0.7894, 0.8939], ["O", 0.4781, 0.1396, 0.5228], ["O", 0.4262, 0.7106, 0.4928], ["B", 0.7664, 0.3375, 0.8534], ["Ca", 0.5832, 0.1968, 0.8408], ["O", 0.6106, 0.9002, 0.7375], ["O", 0.6437, 0.0938, 0.5579], ["O", 0.2157, 0.0348, 0.7282], ["O", 0.1977, 0.1313, 0.6722], ["O", 0.8265, 0.7486, 0.8187], ["B", 0.0095, 0.3484, 0.7913], ["O", 0.202, 0.4391, 0.6169], ["O", 0.8631, 0.0673, 0.8763], ["B", 0.8818, 0.8866, 0.5438], ["O", 0.6348, 0.7356, 0.7727], ["O", 0.5535, 0.8067, 0.6827], ["O", 0.6873, 0.2714, 0.6086], ["B", 0.5617, 0.5706, 0.8175], ["O", 0.6063, 0.2485, 0.7727], ["O", 0.4482, 0.6559, 0.6666], ["O", 0.8358, 0.3153, 0.5705], ["B", 0.6285, 0.6234, 0.4671], ["Ca", 0.8508, 0.4822, 0.5429], ["O", 0.5431, 0.2249, 0.4636], ["O", 0.6088, 0.373, 0.7215], ["O", 0.7387, 0.2208, 0.462], ["O", 0.8438, 0.8695, 0.506], ["O", 0.2164, 0.3322, 0.752], ["O", 0.8908, 0.8813, 0.9857], ["O", 0.1258, 0.632, 0.4472], ["O", 0.834, 0.4861, 0.7223], ["B", 0.3966, 0.5015, 0.8897], ["O", 0.0081, 0.4152, 0.8224], ["O", 0.1319, 0.4134, 0.8916], ["O", 0.7879, 0.242, 0.9467], ["O", 0.4721, 0.629, 0.5518], ["O", 0.6913, 0.4444, 0.5746], ["O", 0.1954, 0.6436, 0.8788], ["O", 0.9938, 0.74, 0.6506], ["B", 0.3893, 0.4372, 0.9513], ["B", 0.2309, 0.1505, 0.6368], ["B", 0.2285, 0.7476, 0.7578], ["O", 0.3275, 0.4058, 0.5679], ["O", 0.4194, 0.3221, 0.5037], ["O", 0.2751, 0.2854, 0.8907], ["B", 0.1484, 0.1589, 0.9421], ["O", 0.6623, 0.3501, 0.8618], ["B", 0.2468, 0.0492, 0.6924], ["B", 0.331, 0.4295, 0.6865], ["Ca", 0.7106, 0.5198, 0.8913], ["O", 0.9498, 0.8752, 0.7922], ["B", 0.3589, 0.2061, 0.8094], ["B", 0.7966, 0.1529, 0.8777], ["B", 0.3667, 0.0176, 0.6409], ["B", 0.9665, 0.9041, 0.7013], ["B", 0.5852, 0.9, 0.7003], ["O", 0.5184, 0.73, 0.9637], ["O", 0.1305, 0.2661, 0.9338], ["O", 0.0164, 0.5516, 0.7097], ["O", 0.7053, 0.7018, 0.47], ["O", 0.8303, 0.886, 0.8628], ["O", 0.1535, 0.5462, 0.5068], ["B", 0.2493, 0.468, 0.5821], ["B", 0.242, 0.7496, 0.6433], ["O", 0.6187, 0.5879, 0.9911], ["Ca", 0.811, 0.1301, 0.5864], ["O", 0.5909, 0.2207, 0.9493], ["O", 0.8674, 0.8647, 0.4401], ["O", 0.4892, 0.8874, 0.4753], ["B", 0.5003, 0.3518, 0.7147], ["O", 0.8578, 0.6406, 0.6851], ["B", 0.185, 0.7969, 0.8229], ["O", 0.9902, 0.2841, 0.6782], ["B", 0.4098, 0.8084, 0.4749], ["O", 0.5768, 0.7912, 0.5516], ["B", 0.2673, 0.0173, 0.9128], ["O", 0.9764, 0.9821, 0.477], ["O", 0.5874, 0.0161, 0.8432], ["O", 0.3049, 0.9793, 0.881], ["B", 0.3615, 0.3413, 0.4717], ["O", 0.5764, 0.5653, 0.8512], ["B", 0.2575, 0.6261, 0.7032], ["B", 0.5074, 0.2423, 0.5012], ["O", 0.8217, 0.2389, 0.8545], ["B", 0.8341, 0.3372, 0.9598], ["O", 0.1472, 0.1396, 0.4507], ["B", 0.0521, 0.6574, 0.9379], ["B", 0.9125, 0.733, 0.6768], ["B", 0.6417, 0.168, 0.4618], ["O", 0.2619, 0.6544, 0.74], ["Ca", 0.5144, 0.4253, 0.5585], ["O", 0.2073, 0.2451, 0.618], ["B", 0.4942, 0.6503, 0.5146], ["O", 0.6469, 0.8434, 0.9125], ["O", 0.0582, 0.7007, 0.9721], ["O", 0.1093, 0.7065, 0.5416], ["O", 0.5765, 0.5881, 0.4998], ["B", 0.8521, 0.4056, 0.7464], ["O", 0.2689, 0.274, 0.4645], ["B", 0.579, 0.1619, 0.5406], ["B", 0.0085, 0.9328, 0.7667], ["O", 0.0392, 0.7236, 0.9069], ["O", 0.501, 0.9478, 0.9375], ["O", 0.2097, 0.1641, 0.5174], ["O", 0.9074, 0.1335, 0.6401], ["O", 0.9661, 0.8248, 0.5558], ["O", 0.9702, 0.9666, 0.7328], ["O", 0.9545, 0.3779, 0.7596], ["B", 0.6885, 0.208, 0.9326], ["O", 0.4393, 0.4222, 0.695], ["O", 0.7672, 0.3418, 0.7603], ["O", 0.3647, 0.4363, 0.8605], ["Ca", 0.6608, 0.93, 0.5271], ["B", 0.8067, 0.7792, 0.8546], ["O", 0.6984, 0.1544, 0.8982], ["O", 0.5945, 0.1432, 0.6416], ["O", 0.1007, 0.7893, 0.849], ["B", 0.7178, 0.7497, 0.9154], ["O", 0.1266, 0.1282, 0.9786], ["O", 0.2101, 0.5655, 0.5693], ["O", 0.2483, 0.8479, 0.7416], ["O", 0.4698, 0.9971, 0.6304], ["B", 0.2292, 0.3459, 0.634], ["B", 0.9981, 0.7177, 0.5492], ["O", 0.1622, 0.8196, 0.6323], ["O", 0.9672, 0.5059, 0.8795], ["B", 0.179, 0.3238, 0.9052], ["O", 0.0009, 0.4988, 0.4712], ["O", 0.8242, 0.9584, 0.5631], ["B", 0.5544, 0.0448, 0.6504], ["O", 0.4516, 0.8681, 0.8559], ["O", 0.598, 0.2694, 0.5273], ["O", 0.7687, 0.8735, 0.7715], ["B", 0.0668, 0.8239, 0.6519], ["B", 0.2978, 0.6814, 0.8875], ["B", 0.5989, 0.6557, 0.9618], ["B", 0.4125, 0.937, 0.9587], ["O", 0.065, 0.5465, 0.9341], ["O", 0.7585, 0.7105, 0.8791], ["O", 0.9323, 0.6319, 0.5506], ["O", 0.5438, 0.5703, 0.782], ["O", 0.0769, 0.262, 0.792], ["B", 0.0936, 0.5626, 0.4748], ["O", 0.3965, 0.8938, 0.9932], ["O", 0.4491, 0.4474, 0.9192], ["O", 0.3823, 0.6096, 0.8911], ["B", 0.9485, 0.2087, 0.6592], ["O", 0.2281, 0.6989, 0.6769], ["B", 0.5145, 0.7056, 0.6913], ["O", 0.6022, 0.5771, 0.4343], ["B", 0.9377, 0.4492, 0.848], ["O", 0.2777, 0.851, 0.8306], ["O", 0.2792, 0.344, 0.6685], ["O", 0.1158, 0.9485, 0.7758], ["O", 0.1828, 0.0894, 0.9153], ["O", 0.0501, 0.9112, 0.6757], ["O", 0.8927, 0.9418, 0.9238], ["B", 0.4338, 0.7024, 0.6316], ["O", 0.4924, 0.2613, 0.5987], ["O", 0.3996, 0.2555, 0.8419], ["Ca", 0.3361, 0.2157, 0.5619], ["B", 0.8598, 0.9609, 0.8881], ["B", 0.6637, 0.3234, 0.7499], ["O", 0.8884, 0.8252, 0.6979], ["O", 0.2927, 0.4916, 0.9553], ["O", 0.7783, 0.4348, 0.9551], ["B", 0.5004, 0.221, 0.7627], ["B", 0.5255, 0.7166, 0.5708], ["O", 0.2998, 0.0804, 0.6181], ["O", 0.4539, 0.2604, 0.7313], ["O", 0.5309, 0.6486, 0.7236], ["B", 0.5713, 0.6575, 0.7578], ["O", 0.6805, 0.9706, 0.9622], ["O", 0.3121, 0.9921, 0.9488], ["B", 0.5841, 0.2275, 0.6146], ["B", 0.2047, 0.1848, 0.4827], ["O", 0.3155, 0.8231, 0.4559], ["O", 0.3852, 0.4141, 0.4454], ["B", 0.9108, 0.5589, 0.7055], ["B", 0.1954, 0.9439, 0.7488], ["O", 0.8262, 0.4319, 0.8458], ["B", 0.8967, 0.9045, 0.4743], ["O", 0.5205, 0.7071, 0.6092]]}, "structure_after_r2scan": {"lattice_angstrom": [[12.272, 0.0, 0.0], [0.0, 12.272, 0.0], [0.0, 0.0, 35.852]], "sites_fractional": [["Ga", 0.0364, 0.0369, 0.4338], ["Ga", 0.2283, 0.2362, 0.4125], ["Ga", 0.9535, 0.4602, 0.4294], ["Ga", 0.2467, 0.7373, 0.4304], ["Ga", 0.526, 0.0017, 0.4363], ["Ga", 0.8079, 0.3127, 0.4295], ["Ga", 0.4967, 0.4883, 0.4212], ["Ga", 0.7649, 0.7609, 0.4286], ["Sb", 0.1114, 0.3842, 0.3817], ["Sb", 0.3863, 0.114, 0.3877], ["Sb", 0.1267, 0.8801, 0.3881], ["Sb", 0.3755, 0.6282, 0.3824], ["Sb", 0.634, 0.3678, 0.3824], ["Sb", 0.8827, 0.132, 0.3874], ["Sb", 0.626, 0.8745, 0.386], ["Sb", 0.8742, 0.6216, 0.3861], ["Ga", 0.9979, 0.2481, 0.3411], ["Ga", 0.2524, 0.9978, 0.344], ["Ga", 0.0001, 0.7516, 0.3456], ["Ga", 0.2503, 0.5021, 0.3425], ["Ga", 0.5004, 0.2469, 0.3434], ["Ga", 0.7538, 0.0023, 0.3455], ["Ga", 0.5024, 0.7536, 0.3426], ["Ga", 0.75, 0.5026, 0.3422], ["Sb", 0.125, 0.125, 0.2995], ["Sb", 0.375, 0.375, 0.2995], ["Sb", 0.125, 0.625, 0.2995], ["Sb", 0.375, 0.875, 0.2995], ["Sb", 0.625, 0.125, 0.2995], ["Sb", 0.875, 0.375, 0.2995], ["Sb", 0.625, 0.625, 0.2995], ["Sb", 0.875, 0.875, 0.2995], ["Ga", 0.0, 0.0, 0.2567], ["Ga", 0.25, 0.25, 0.2567], ["Ga", 0.0, 0.5, 0.2567], ["Ga", 0.25, 0.75, 0.2567], ["Ga", 0.5, 0.0, 0.2567], ["Ga", 0.75, 0.25, 0.2567], ["Ga", 0.5, 0.5, 0.2567], ["Ga", 0.75, 0.75, 0.2567], ["Sb", 0.125, 0.375, 0.2139], ["Sb", 0.375, 0.125, 0.2139], ["Sb", 0.125, 0.875, 0.2139], ["Sb", 0.375, 0.625, 0.2139], ["Sb", 0.625, 0.375, 0.2139], ["Sb", 0.875, 0.125, 0.2139], ["Sb", 0.625, 0.875, 0.2139], ["Sb", 0.875, 0.625, 0.2139], ["Ga", 0.0, 0.25, 0.1711], ["Ga", 0.25, 0.0, 0.1711], ["Ga", 0.0, 0.75, 0.1711], ["Ga", 0.25, 0.5, 0.1711], ["Ga", 0.5, 0.25, 0.1711], ["Ga", 0.75, 0.0, 0.1711], ["Ga", 0.5, 0.75, 0.1711], ["Ga", 0.75, 0.5, 0.1711], ["Sb", 0.125, 0.125, 0.1284], ["Sb", 0.375, 0.375, 0.1284], ["Sb", 0.125, 0.625, 0.1284], ["Sb", 0.375, 0.875, 0.1284], ["Sb", 0.625, 0.125, 0.1284], ["Sb", 0.875, 0.375, 0.1284], ["Sb", 0.625, 0.625, 0.1284], ["Sb", 0.875, 0.875, 0.1284], ["Ga", 0.9993, 0.0012, 0.0857], ["Ga", 0.2533, 0.2474, 0.0854], ["Ga", 0.9989, 0.5001, 0.0845], ["Ga", 0.2472, 0.752, 0.0864], ["Ga", 0.4977, 0.0038, 0.0852], ["Ga", 0.7532, 0.2462, 0.0856], ["Ga", 0.5038, 0.4976, 0.0862], ["Ga", 0.7561, 0.7405, 0.0869], ["Sb", 0.1203, 0.3643, 0.0429], ["Sb", 0.379, 0.133, 0.0389], ["Sb", 0.1261, 0.8808, 0.0423], ["Sb", 0.3713, 0.6229, 0.0464], ["Sb", 0.6306, 0.3725, 0.0439], ["Sb", 0.8725, 0.1186, 0.0413], ["Sb", 0.6236, 0.8653, 0.0493], ["Sb", 0.8709, 0.6178, 0.0395], ["Ga", 0.0049, 0.2347, 0.9985], ["Ga", 0.2313, 0.0238, 0.9994], ["Ga", 0.9791, 0.7716, 0.0051], ["Ga", 0.2656, 0.4772, 0.0077], ["Ga", 0.498, 0.2749, 0.9973], ["Ga", 0.7559, 0.97, 0.0057], ["Ga", 0.4741, 0.7703, 0.0086], ["Ga", 0.731, 0.504, 0.9968], ["O", 0.8059, 0.7804, 0.9411], ["Ca", 0.0779, 0.4197, 0.7123], ["O", 0.6626, 0.6599, 0.9289], ["B", 0.1337, 0.6353, 0.5393], ["O", 0.249, 0.5197, 0.6918], ["O", 0.6376, 0.0798, 0.4581], ["O", 0.9175, 0.3232, 0.9705], ["B", 0.1469, 0.2666, 0.7799], ["O", 0.3063, 0.7581, 0.6189], ["B", 0.6609, 0.8993, 0.7626], ["B", 0.528, 0.9576, 0.8512], ["B", 0.8608, 0.8707, 0.9499], ["B", 0.3444, 0.8814, 0.8679], ["B", 0.1093, 0.7311, 0.8746], ["B", 0.6077, 0.9272, 0.9407], ["B", 0.9982, 0.4977, 0.9043], ["O", 0.308, 0.0008, 0.6678], ["O", 0.392, 0.3808, 0.9838], ["B", 0.6907, 0.3891, 0.5858], ["O", 0.2213, 0.1916, 0.7955], ["O", 0.5566, 0.074, 0.6897], ["O", 0.4149, 0.1628, 0.7906], ["B", 0.8375, 0.874, 0.7953], ["B", 0.2973, 0.3537, 0.8578], ["O", 0.2027, 0.7491, 0.7891], ["O", 0.3235, 0.8016, 0.8959], ["O", 0.4563, 0.163, 0.5213], ["O", 0.4504, 0.7306, 0.4914], ["B", 0.7239, 0.343, 0.8503], ["Ca", 0.539, 0.2136, 0.8454], ["O", 0.6062, 0.9702, 0.7403], ["O", 0.6134, 0.1124, 0.5599], ["O", 0.1876, 0.0363, 0.7187], ["O", 0.1661, 0.1317, 0.6628], ["O", 0.8088, 0.7887, 0.8183], ["B", 0.9777, 0.34, 0.7926], ["O", 0.1896, 0.4555, 0.6171], ["O", 0.8334, 0.092, 0.8877], ["B", 0.865, 0.9239, 0.5403], ["O", 0.6133, 0.8049, 0.7757], ["O", 0.5313, 0.8825, 0.6861], ["O", 0.6478, 0.3022, 0.6077], ["B", 0.5257, 0.6368, 0.8203], ["O", 0.5771, 0.2511, 0.7755], ["O", 0.4267, 0.7289, 0.6697], ["O", 0.788, 0.37, 0.5689], ["B", 0.6301, 0.6268, 0.4748], ["Ca", 0.7774, 0.5479, 0.5476], ["O", 0.539, 0.2458, 0.4643], ["O", 0.5836, 0.3733, 0.7237], ["O", 0.735, 0.2448, 0.4663], ["O", 0.8249, 0.8942, 0.5033], ["O", 0.1757, 0.3477, 0.7583], ["O", 0.8823, 0.8864, 0.9884], ["O", 0.1424, 0.6387, 0.4416], ["O", 0.8023, 0.4803, 0.7229], ["B", 0.3713, 0.5072, 0.8914], ["O", 0.9792, 0.3988, 0.8259], ["O", 0.082, 0.4294, 0.8977], ["O", 0.7509, 0.2358, 0.9547], ["O", 0.4502, 0.6547, 0.5563], ["O", 0.6356, 0.4844, 0.582], ["O", 0.194, 0.6621, 0.8849], ["O", 0.9485, 0.7328, 0.6477], ["B", 0.3604, 0.4383, 0.9519], ["B", 0.2077, 0.1631, 0.6295], ["B", 0.2329, 0.7576, 0.7532], ["O", 0.2846, 0.4326, 0.5596], ["O", 0.4076, 0.3463, 0.5006], ["O", 0.2206, 0.3079, 0.8796], ["B", 0.1462, 0.1668, 0.9402], ["O", 0.6249, 0.3666, 0.862], ["B", 0.2186, 0.052, 0.6831], ["B", 0.3112, 0.4306, 0.6846], ["Ca", 0.7032, 0.539, 0.8851], ["O", 0.9429, 0.9077, 0.7949], ["B", 0.322, 0.2118, 0.8059], ["B", 0.7559, 0.1658, 0.8813], ["B", 0.3531, 0.0438, 0.6358], ["B", 0.9508, 0.8925, 0.7014], ["B", 0.5638, 0.9733, 0.7052], ["O", 0.5154, 0.7335, 0.9622], ["O", 0.1131, 0.2711, 0.9328], ["O", 0.9785, 0.5654, 0.7142], ["O", 0.7065, 0.7061, 0.4712], ["O", 0.8174, 0.9143, 0.8663], ["O", 0.1631, 0.5898, 0.5058], ["B", 0.2154, 0.4899, 0.5801], ["B", 0.2098, 0.7493, 0.6382], ["O", 0.6109, 0.5866, 0.988], ["Ca", 0.7832, 0.1807, 0.5777], ["O", 0.5529, 0.2223, 0.9536], ["O", 0.8638, 0.8686, 0.4383], ["O", 0.4975, 0.9138, 0.4768], ["B", 0.4755, 0.3535, 0.7162], ["O", 0.8184, 0.6365, 0.6855], ["B", 0.206, 0.8072, 0.8218], ["O", 0.9908, 0.3206, 0.6702], ["B", 0.4266, 0.8259, 0.4743], ["O", 0.5626, 0.7881, 0.545], ["B", 0.2745, 0.0277, 0.9135], ["O", 0.9689, 0.9905, 0.4749], ["O", 0.5847, 0.0372, 0.8416], ["O", 0.3169, 0.9909, 0.8819], ["B", 0.3509, 0.3519, 0.4679], ["O", 0.5667, 0.5915, 0.8472], ["B", 0.2395, 0.6306, 0.6987], ["B", 0.4954, 0.2647, 0.5009], ["O", 0.7728, 0.2406, 0.8531], ["B", 0.8121, 0.3294, 0.9593], ["O", 0.1418, 0.1467, 0.4477], ["B", 0.0148, 0.6795, 0.9301], ["B", 0.8782, 0.7266, 0.6776], ["B", 0.6384, 0.1913, 0.4627], ["O", 0.2504, 0.6616, 0.7347], ["Ca", 0.4741, 0.4617, 0.5537], ["O", 0.184, 0.2615, 0.6132], ["B", 0.5159, 0.6977, 0.5225], ["O", 0.6411, 0.8545, 0.9148], ["O", 0.0357, 0.7428, 0.9597], ["O", 0.0776, 0.7308, 0.54], ["O", 0.5904, 0.6108, 0.5112], ["B", 0.8234, 0.4024, 0.7478], ["O", 0.2599, 0.2822, 0.4624], ["B", 0.5529, 0.1827, 0.5418], ["B", 0.0035, 0.9433, 0.7656], ["O", 0.0157, 0.7257, 0.8947], ["O", 0.4964, 0.9565, 0.9407], ["O", 0.1883, 0.1779, 0.5151], ["O", 0.8931, 0.1886, 0.6284], ["O", 0.9468, 0.8628, 0.5545], ["O", 0.9617, 0.9617, 0.7307], ["O", 0.9261, 0.3812, 0.7618], ["B", 0.6519, 0.2111, 0.9382], ["O", 0.4176, 0.4243, 0.6954], ["O", 0.742, 0.3345, 0.7614], ["O", 0.3302, 0.4592, 0.86], ["Ca", 0.6471, 0.9592, 0.5248], ["B", 0.7955, 0.8091, 0.8554], ["O", 0.6586, 0.172, 0.9014], ["O", 0.5324, 0.219, 0.6496], ["O", 0.1164, 0.7977, 0.8449], ["B", 0.7142, 0.7628, 0.9158], ["O", 0.1225, 0.1303, 0.9759], ["O", 0.1646, 0.5872, 0.572], ["O", 0.2439, 0.8562, 0.7347], ["O", 0.4621, 0.046, 0.6312], ["B", 0.2088, 0.358, 0.6319], ["B", 0.9688, 0.752, 0.5481], ["O", 0.1198, 0.8012, 0.6255], ["O", 0.9105, 0.4954, 0.8797], ["B", 0.1385, 0.338, 0.9032], ["O", 0.0201, 0.5135, 0.4705], ["O", 0.8089, 0.0042, 0.5563], ["B", 0.5192, 0.1127, 0.656], ["O", 0.4671, 0.8782, 0.8593], ["O", 0.5778, 0.2894, 0.5293], ["O", 0.7627, 0.926, 0.7734], ["B", 0.0296, 0.8092, 0.6478], ["B", 0.2988, 0.6949, 0.8918], ["B", 0.5954, 0.6591, 0.9597], ["B", 0.4063, 0.9387, 0.9606], ["O", 0.9973, 0.5688, 0.9332], ["O", 0.752, 0.7322, 0.878], ["O", 0.8932, 0.675, 0.5493], ["O", 0.4816, 0.6741, 0.7903], ["O", 0.0393, 0.2488, 0.7914], ["B", 0.108, 0.5827, 0.4726], ["O", 0.3888, 0.8887, 0.9935], ["O", 0.4137, 0.4371, 0.9185], ["O", 0.377, 0.6159, 0.8961], ["B", 0.9414, 0.2547, 0.6492], ["O", 0.2021, 0.696, 0.6715], ["B", 0.4818, 0.7874, 0.6955], ["O", 0.6019, 0.5593, 0.4469], ["B", 0.8983, 0.4389, 0.8465], ["O", 0.2967, 0.8608, 0.8318], ["O", 0.2603, 0.3463, 0.6663], ["O", 0.1134, 0.9505, 0.7714], ["O", 0.1968, 0.1074, 0.9135], ["O", 0.0267, 0.8945, 0.6732], ["O", 0.8932, 0.9536, 0.9271], ["B", 0.4094, 0.7516, 0.6326], ["O", 0.4528, 0.3078, 0.5957], ["O", 0.3546, 0.2854, 0.8336], ["Ca", 0.3095, 0.2456, 0.5572], ["B", 0.8462, 0.9827, 0.8939], ["B", 0.6367, 0.3216, 0.752], ["O", 0.87, 0.8155, 0.7015], ["O", 0.2674, 0.4971, 0.9569], ["O", 0.7639, 0.4301, 0.9527], ["B", 0.4722, 0.2239, 0.765], ["B", 0.5024, 0.7406, 0.5734], ["O", 0.2866, 0.1022, 0.6114], ["O", 0.4243, 0.2674, 0.7344], ["O", 0.4782, 0.7449, 0.7308], ["B", 0.5258, 0.7477, 0.7642], ["O", 0.6768, 0.985, 0.9631], ["O", 0.3071, 0.9951, 0.9499], ["B", 0.5392, 0.2799, 0.6158], ["B", 0.1921, 0.1953, 0.4803], ["O", 0.3357, 0.8354, 0.4526], ["O", 0.3761, 0.4124, 0.4381], ["B", 0.8732, 0.5607, 0.7077], ["B", 0.184, 0.9482, 0.7416], ["O", 0.7899, 0.4278, 0.8371], ["B", 0.8854, 0.9165, 0.472], ["O", 0.4967, 0.7673, 0.6099]]}, "definitions": "The barrier for holes is the channel's valence edge less the insulator's, and that for electrons is the insulator's conduction edge less the channel's. By our own rule, the glass's valence edge passes over one filled level for every 20 anions, which in oxides usually puts it 0.2 to 0.7 eV under the highest, and with nitrogen can put it further. Its conduction edge passes over up to as many empty levels that are spread over fewer than ten atoms.", "run_times": ["r²SCAN and HSE06 on the channel's crystal in our DFT code (8 atoms): 64 s on 16 vCPUs (AMD EPYC).", "melt, quench and vibrations of the glass with PET-MAD, 6 runs (130 atoms): 1,151 to 3,018 s each on 4 vCPUs (AMD EPYC, Intel Xeon).", "r²SCAN relaxation of the glass in our DFT code, 6 runs (130 atoms): 598 to 2,719 s each on 16 vCPUs (AMD EPYC, Intel Xeon).", "levels of the glass in our DFT code, once with HSE06 and twice with dielectric-dependent PBE0, 6 runs (130 atoms): 242 to 724 s each on 16 vCPUs (AMD EPYC, Intel Xeon).", "melt and quench of the insulator on the channel with PET-MAD, 10 runs (296 atoms): 656 to 1,922 s each on 16 vCPUs (AMD EPYC, Intel Xeon).", "r²SCAN relaxation of the stack in our DFT code, 10 runs (296 atoms): 327 to 1,690 s each on 16 vCPUs (AMD EPYC, Intel Xeon)."]}